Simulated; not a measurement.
{"material": "amorphous SiO₂/largely crystalline HfO₂ with an oxide layer of 75% In and 25% Lu", "family": "dipole layers between amorphous silica and largely crystalline hafnia", "design": {"dopant": "In", "codopant": "Lu", "share": 25}, "added_cations_1e14_per_cm2": {"In": 5.44, "Lu": 1.81}, "method": "Learned potentials made this structure. NEP89 quenched the two films, and PET-MAD relaxed them, and then, with every mass set to 25 u, melted the middle of the stack at 5000 K, held it at 3200 K for 4.5 ps, cooled it to 1400 K in 9 ps and then to 100 K, and relaxed it. r²SCAN at 500 eV (PAW, Γ point, dipole correction) then relaxed it for up to 12 steps, towards 0.12 eV/Å. Atoms tagged 0 stayed where the potentials put them, and those tagged 2 moved as one body. The undoped stacks' and crystalline oxides' values were calculated beforehand in the DFT code, with the same PAW files. A threshold shift is the vacuum step of a blank, which is the same stack with a layer of HfO₂, less this stack's.", "check_against_measurements": "This method missed its check: for six elements, differences between mean shifts were 0.32 V off, where 0.25 was allowed and predicting no change gives 0.44. That supports a large change's direction, and not its size. The other quantities are unchecked. No measured shift was compared for In. No measured shift was compared for Lu.", "limits": "There is no silicon channel, gate metal or fixed charge, and the layer was put at the interface by hand. The potentials have no explicit long-range electrostatics. PET-MAD's energies favour large dipoles more than r²SCAN's do, so it probably exaggerates differences between layers. The slab's free faces can set its gap. The melt's height is fixed by an assumed volume for each oxide, which the added thickness mostly repeats.", "note": "This is one small glass. Its step scatters from glass to glass by 0.6 to 1.2 V, depending on the layer, so only the mean of many is a prediction. A state's shares are as the DFT code divides it among the atoms, and another division would give other shares.", "zero_of_the_shifts": "The blank only adds HfO₂ to HfO₂, which should shift nothing, yet its vacuum step lies 0.26 ± 0.05 V from that of the stack with no layer, for an unknown cause. So the zero of these shifts is unsure by about that much, and those from the blank were mostly more negative than the measured ones. This layer's mean shift is negative from the blank and positive from the stack with no layer, so the calculation doesn't show which way it moves a threshold.", "threshold_shift_of_all_cells_V": {"mean": -0.205, "standard_error": 0.072, "cells": 127, "mean_from_the_stack_with_no_layer": 0.057}, "r2SCAN": {"vacuum_step_hafnia_less_silica_eV": -1.715, "slab_gap_eV": 3.203, "highest_filled_state_shares": {"Si": 0.01, "O": 0.95, "Hf": 0.02, "In": 0.02, "Lu": 0.0}, "lowest_empty_state_shares": {"Si": 0.03, "O": 0.56, "Hf": 0.07, "In": 0.32, "Lu": 0.01}, "threshold_shift_V": -0.59, "largest_force_left_eV_per_angstrom": 0.104, "dopants": {"In": {"effective_coordination_number": 4.85, "oxygen_bond_angstrom": 2.142, "share_of_its_oxygens_on_Si": 0.4, "share_of_its_oxygens_on_Hf": 0.64}, "Lu": {"effective_coordination_number": 6.59, "oxygen_bond_angstrom": 2.278, "share_of_its_oxygens_on_Si": 0.57, "share_of_its_oxygens_on_Hf": 0.5}}, "Si_O_Si_bridges": 42, "oxygens_on_one_Si": 12, "O_O_bonds": 0}, "structure_from_the_learned_potentials": {"cell_angstrom": [10.5, 10.5, 29.0], "elements": "Si O Si Si Si O O Si O O Si O O O O O Si O Si O O O O Si O Si Si O O O O Si O O O Si Si Si O O O Si Si Si Si O Si O O O O O O Si O O Si O O O O O O O O O Si O O Si O O Hf Hf O O O O Hf O Hf O O O O O O O Hf O O O O Hf Hf O O O Hf Hf O O Hf Hf O O O Hf O O O O O O O Hf Hf O Hf O O O O O O O O Hf O Hf O Hf Hf O O Hf O Hf O Hf O Hf Hf O O O In O In In O In O O In Lu O O O In O Lu O O", "tags": "00010100000110000111010101100011010000111011011010101100001101001110101121222121112211121121222212212221221122112221221111221112121121122122111111111111111111111111", "positions_angstrom": [[4.517, 4.554, 6.286], [3.075, 4.313, 6.979], [4.161, 9.939, 6.303], [5.189, 8.628, 13.374], [8.043, 7.101, 6.368], [4.362, 0.553, 10.308], [4.951, 3.144, 5.629], [3.866, 0.668, 8.784], [1.1, 3.578, 8.646], [8.564, 9.489, 8.734], [5.426, 1.963, 6.646], [8.552, 9.626, 12.193], [8.902, 1.934, 12.092], [9.339, 2.092, 8.374], [1.422, 2.11, 6.538], [8.844, 5.83, 5.772], [1.598, 0.598, 7.119], [5.238, 7.559, 12.099], [4.354, 0.804, 11.9], [0.434, 7.782, 10.593], [9.036, 8.365, 6.43], [4.159, 5.052, 11.634], [6.899, 2.22, 7.212], [7.681, 5.701, 12.246], [2.257, 0.732, 8.598], [4.511, 6.551, 11.01], [1.625, 7.372, 11.536], [7.51, 6.721, 7.866], [4.508, 1.939, 8.0], [8.569, 0.456, 6.477], [4.002, 8.19, 14.399], [1.72, 10.163, 13.052], [5.689, 4.797, 7.392], [3.576, 5.843, 15.456], [2.621, 10.382, 6.083], [6.006, 6.187, 8.165], [9.541, 4.578, 6.487], [8.461, 1.982, 6.993], [3.039, 7.184, 10.723], [5.494, 6.286, 9.729], [1.85, 8.54, 12.715], [9.264, 9.726, 7.267], [5.143, 3.953, 12.296], [1.255, 4.787, 13.498], [1.624, 3.633, 7.093], [2.854, 0.648, 12.448], [9.327, 0.47, 12.666], [5.227, 0.574, 5.831], [7.278, 6.299, 13.678], [0.638, 4.596, 6.228], [5.146, 4.152, 13.97], [5.017, 7.252, 7.444], [0.395, 0.261, 12.348], [3.784, 4.365, 14.905], [9.304, 4.631, 8.121], [4.519, 5.859, 5.295], [5.155, 7.275, 5.818], [0.322, 10.137, 7.312], [0.48, 3.482, 12.908], [6.391, 8.608, 14.523], [6.736, 7.377, 5.434], [1.393, 6.007, 12.435], [4.384, 8.617, 5.396], [4.37, 9.854, 7.942], [1.736, 10.155, 14.649], [9.794, 3.757, 10.539], [9.607, 3.385, 12.072], [8.979, 3.137, 5.971], [3.195, 7.86, 17.09], [10.008, 3.449, 9.006], [4.871, 2.361, 12.103], [8.14, 6.658, 11.086], [3.748, 2.917, 22.185], [0.176, 4.829, 16.748], [8.992, 1.506, 21.7], [3.75, 1.545, 23.66], [2.001, 4.035, 21.883], [0.064, 0.52, 16.708], [0.25, 2.92, 22.18], [7.279, 2.834, 20.047], [5.578, 1.53, 19.596], [0.832, 7.126, 17.181], [5.497, 1.506, 21.699], [3.746, 6.805, 23.63], [9.362, 10.11, 18.98], [8.699, 7.854, 17.89], [1.611, 9.756, 18.508], [2.003, 9.292, 21.871], [5.47, 6.879, 19.558], [7.146, 0.261, 19.936], [7.249, 4.366, 23.704], [8.429, 2.25, 17.878], [3.745, 4.363, 23.705], [0.252, 8.175, 22.151], [5.497, 5.513, 23.269], [8.997, 4.032, 21.888], [10.2, 8.459, 15.384], [3.755, 9.601, 23.689], [9.002, 0.25, 23.277], [10.314, 9.106, 17.41], [5.497, 4.033, 21.893], [0.251, 4.365, 23.698], [7.252, 8.172, 22.156], [3.52, 3.753, 18.261], [0.248, 6.805, 23.623], [5.494, 6.76, 21.677], [3.811, 2.88, 20.044], [8.934, 6.7, 19.491], [5.506, 9.29, 21.874], [2.001, 6.765, 21.673], [4.055, 5.648, 18.815], [3.75, 0.413, 16.249], [7.246, 1.547, 23.661], [0.253, 9.603, 23.689], [0.251, 1.546, 23.65], [8.897, 1.429, 19.662], [3.753, 8.172, 22.153], [7.246, 6.805, 23.632], [7.421, 4.141, 17.959], [5.776, 8.081, 17.863], [0.472, 2.936, 15.998], [8.188, 10.121, 16.599], [8.993, 6.761, 21.674], [7.256, 9.602, 23.695], [3.879, 0.318, 19.693], [9.369, 5.052, 18.394], [0.329, 7.44, 19.789], [2.0, 5.513, 23.262], [1.762, 4.899, 18.095], [7.246, 2.919, 22.186], [0.261, 2.16, 20.014], [7.373, 9.458, 18.373], [8.998, 5.513, 23.264], [2.32, 2.097, 18.03], [7.263, 8.011, 20.041], [5.504, 0.251, 23.278], [2.005, 1.509, 21.698], [9.098, 1.761, 16.043], [9.001, 9.29, 21.872], [2.004, 0.251, 23.275], [3.714, 7.964, 19.899], [1.944, 0.975, 19.595], [2.146, 6.914, 18.767], [5.799, 0.282, 17.874], [0.762, 5.553, 14.873], [6.601, 4.471, 11.841], [8.989, 8.42, 10.438], [3.797, 3.279, 16.108], [5.13, 7.151, 16.039], [3.894, 9.603, 17.973], [8.794, 4.095, 16.158], [5.398, 1.6, 16.243], [8.791, 4.566, 12.827], [5.192, 10.151, 12.711], [1.884, 1.309, 16.061], [1.874, 7.711, 15.201], [5.546, 3.0, 18.036], [2.643, 4.018, 13.832], [9.053, 0.6, 14.263], [8.377, 9.07, 14.708], [7.029, 5.553, 19.322], [7.257, 4.482, 14.772], [6.399, 5.337, 16.516], [7.073, 2.318, 15.397]]}, "structure_after_r2SCAN": {"cell_angstrom": [10.5, 10.5, 29.0], "elements": "Si O Si Si Si O O Si O O Si O O O O O Si O Si O O O O Si O Si Si O O O O Si O O O Si Si Si O O O Si Si Si Si O Si O O O O O O Si O O Si O O O O O O O O O Si O O Si O O Hf Hf O O O O Hf O Hf O O O O O O O Hf O O O O Hf Hf O O O Hf Hf O O Hf Hf O O O Hf O O O O O O O Hf Hf O Hf O O O O O O O O Hf O Hf O Hf Hf O O Hf O Hf O Hf O Hf Hf O O O In O In In O In O O In Lu O O O In O Lu O O", "tags": "00010100000110000111010101100011010000111011011010101100001101001110101121222121112211121121222212212221221122112221221111221112121121122122111111111111111111111111", "positions_angstrom": [[4.517, 4.554, 6.286], [3.075, 4.313, 6.979], [4.161, 9.939, 6.303], [5.296, 8.615, 13.279], [8.043, 7.101, 6.368], [4.411, 0.474, 10.269], [4.951, 3.144, 5.629], [3.866, 0.668, 8.784], [1.1, 3.578, 8.646], [8.564, 9.489, 8.734], [5.426, 1.963, 6.646], [8.649, 9.524, 12.131], [8.996, 1.824, 11.93], [9.339, 2.092, 8.374], [1.422, 2.11, 6.538], [8.844, 5.83, 5.772], [1.598, 0.598, 7.119], [5.298, 7.589, 11.983], [4.436, 0.758, 11.846], [0.485, 7.725, 10.455], [9.036, 8.365, 6.43], [4.235, 5.053, 11.611], [6.899, 2.22, 7.212], [7.716, 5.58, 12.127], [2.257, 0.732, 8.598], [4.556, 6.541, 10.965], [1.669, 7.288, 11.394], [7.51, 6.721, 7.866], [4.508, 1.939, 8.0], [8.569, 0.456, 6.477], [4.102, 8.16, 14.272], [1.801, 10.049, 12.941], [5.689, 4.797, 7.392], [3.715, 5.757, 15.245], [2.621, 10.382, 6.083], [6.006, 6.187, 8.165], [9.541, 4.578, 6.487], [8.461, 1.982, 6.993], [3.094, 7.136, 10.606], [5.553, 6.26, 9.718], [1.913, 8.426, 12.598], [9.264, 9.726, 7.267], [5.231, 3.898, 12.157], [1.355, 4.697, 13.334], [1.624, 3.633, 7.093], [2.95, 0.558, 12.409], [9.45, 0.381, 12.532], [5.227, 0.574, 5.831], [7.214, 6.169, 13.528], [0.638, 4.596, 6.228], [5.267, 4.037, 13.83], [5.017, 7.252, 7.444], [0.506, 0.151, 12.181], [3.885, 4.264, 14.723], [9.304, 4.631, 8.121], [4.519, 5.859, 5.295], [5.155, 7.275, 5.818], [0.322, 10.137, 7.312], [0.528, 3.391, 12.819], [6.514, 8.542, 14.4], [6.736, 7.377, 5.434], [1.446, 5.889, 12.241], [4.384, 8.617, 5.396], [4.37, 9.854, 7.942], [1.808, 10.032, 14.535], [9.791, 3.798, 10.522], [9.642, 3.299, 12.015], [8.979, 3.137, 5.971], [3.336, 7.733, 16.918], [10.008, 3.449, 9.006], [4.921, 2.319, 11.974], [8.256, 6.542, 11.01], [3.907, 2.809, 21.968], [0.32, 4.771, 16.598], [9.15, 1.398, 21.483], [3.909, 1.436, 23.443], [2.16, 3.927, 21.666], [0.205, 0.458, 16.576], [0.408, 2.812, 21.964], [7.431, 2.736, 19.829], [5.719, 1.414, 19.387], [0.968, 6.989, 16.989], [5.655, 1.398, 21.482], [3.905, 6.696, 23.414], [9.496, 9.98, 18.789], [8.846, 7.734, 17.685], [1.765, 9.622, 18.296], [2.162, 9.183, 21.654], [5.626, 6.764, 19.351], [7.294, 0.162, 19.725], [7.407, 4.257, 23.487], [8.56, 2.138, 17.691], [3.904, 4.254, 23.489], [0.41, 8.067, 21.935], [5.655, 5.405, 23.052], [9.156, 3.924, 21.672], [10.319, 8.343, 15.208], [3.913, 9.493, 23.473], [9.16, 0.142, 23.06], [10.445, 9.007, 17.209], [5.655, 3.924, 21.677], [0.409, 4.257, 23.481], [7.41, 8.063, 21.939], [3.67, 3.651, 18.066], [0.406, 6.696, 23.406], [5.653, 6.652, 21.46], [3.995, 2.792, 19.839], [9.087, 6.601, 19.298], [5.664, 9.181, 21.658], [2.16, 6.656, 21.456], [4.206, 5.542, 18.61], [3.896, 0.32, 16.023], [7.404, 1.439, 23.444], [0.412, 9.494, 23.473], [0.409, 1.438, 23.434], [9.053, 1.302, 19.449], [3.911, 8.064, 21.936], [7.404, 6.697, 23.415], [7.569, 4.028, 17.842], [5.915, 7.975, 17.666], [0.632, 2.869, 15.828], [8.345, 10.002, 16.413], [9.151, 6.653, 21.457], [7.414, 9.494, 23.478], [4.023, 0.206, 19.492], [9.526, 4.938, 18.252], [0.481, 7.344, 19.589], [2.159, 5.405, 23.045], [1.912, 4.788, 17.916], [7.405, 2.81, 21.97], [0.418, 2.026, 19.796], [7.511, 9.344, 18.17], [9.157, 5.404, 23.047], [2.487, 1.975, 17.852], [7.41, 7.913, 19.831], [5.662, 0.142, 23.062], [2.163, 1.4, 21.481], [9.281, 1.709, 15.873], [9.16, 9.182, 21.655], [2.163, 0.142, 23.059], [3.876, 7.854, 19.699], [2.087, 0.834, 19.389], [2.307, 6.809, 18.576], [5.932, 0.165, 17.668], [0.899, 5.477, 14.701], [6.674, 4.365, 11.616], [9.029, 8.323, 10.351], [3.903, 3.182, 15.924], [5.284, 7.042, 15.85], [4.039, 9.499, 17.747], [8.945, 4.019, 16.013], [5.557, 1.484, 16.036], [8.792, 4.438, 12.798], [5.327, 10.156, 12.66], [2.032, 1.226, 15.882], [2.011, 7.598, 15.022], [5.693, 2.874, 17.821], [2.745, 3.92, 13.647], [9.237, 0.542, 14.126], [8.516, 8.994, 14.518], [7.189, 5.445, 19.185], [7.363, 4.374, 14.681], [6.512, 5.237, 16.419], [7.232, 2.219, 15.203]]}, "run_times": ["melt and quench of 2 cells with the learned potential PET-MAD, 64 runs (164 atoms): 2,206 to 5,253 s each on 4 vCPUs (AMD EPYC, Intel Xeon).", "r²SCAN relaxation, 128 runs (164 atoms): 121 to 874 s each on 16 vCPUs (AMD EPYC, Intel Xeon).", "HSE06 single point, 4 runs (164 atoms): 380 to 559 s each on 16 vCPUs (AMD EPYC)."]}